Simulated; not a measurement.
{"material": "amorphous BLaO₃ on 4H-SiC", "family": "amorphous insulators on GaN and silicon carbide", "design": {"channel": "4H-SiC", "host": "La", "guest": "B", "share": 0.5, "nitrogen": 0}, "what": "one cell of amorphous BLaO₃", "formula": "La21B21O63", "method": "Quenched from the melt with the learned potential PET-MAD, which also gave the vibrations, and relaxed with its cell in r²SCAN (our DFT code). The gap with vibrations is from one snapshot, so its difference from the gap at rest is noisy. A gap is at Γ. It passes over one filled level for every 20 anions, and up to as many empty ones that are spread over fewer than ten atoms. The optical permittivity is from r²SCAN in VASP.", "check_against_measurements": {"summary": "Barriers for holes were compared with 18 photoemission values from three groups, mostly of simple oxides on GaN. A change of insulator within one group's values was 0.63 eV off, against 1.03 eV for predicting no change, but among the metal oxides alone it was hardly better than predicting no change. Barriers for electrons failed the same check (1.6 eV off, no better than no change), and oxynitrides, the interface's own dipole and the other properties are unchecked.", "properties": {"barrier for holes": {"bar": "missed, with an error in a change of 0.63 eV, where 0.5 was allowed and predicting no change gives 1.03", "least_change_taken_as_resolved": "0.65 eV"}}, "failed": {"barrier for electrons": "an error in a change of 1.63 eV, against a bar of 0.50 and 1.60 for predicting no change"}}, "known_limit": "Against 12 measured cases on GaN and SiC, ten of this method's conduction edges were within about 0.8 eV, as often high as low. MgO's was about 3 eV too low, and that of an oxide of Al and Ti 1.5 eV too high. So a change in the barrier for electrons between insulators was no better than predicting none.", "caveats": ["By our own rule, a cell is partly crystallised if its cations' strongest Bragg peak is over half a perfect crystal's. Glassy ones have 0.15 to 0.4 of it, and some lie between.", "The hybrid's gaps of these glasses can miss those of real films by about 2 eV either way. Silica's is 9.9 eV against a measured 8.9 (Afanas'ev and Stesmans, 2000), and MgO's barriers on GaN are 2.3 eV for holes and 0.1 for electrons, against a measured 1.2 and 2.8 (Supardan and colleagues, 2019)."], "quench_ps": 14.1, "partly_crystallised": false, "density_g_cm3": 4.774, "optical_permittivity_zz": 3.329, "gap_ev": {"r2scan": 4.638, "hse06": 5.782, "dielectric_dependent_pbe0": 6.991, "dielectric_dependent_pbe0_with_vibrations": 6.697}, "cations": {"B": {"anions_around": 3.0, "median_bond_angstrom": 1.376}, "La": {"anions_around": 7.857, "median_bond_angstrom": 2.53}}, "largest_force_left_ev_angstrom": 0.073, "structure_from_learned_potential": {"lattice_angstrom": [[11.308, 0.0, 0.0], [0.0, 11.308, 0.0], [0.0, 0.0, 11.308]], "sites_fractional": [["O", 0.9453, 0.4139, 0.7726], ["B", 0.2665, 0.2976, 0.9381], ["B", 0.5776, 0.4797, 0.7035], ["La", 0.6249, 0.5412, 0.9865], ["B", 0.5489, 0.4326, 0.2788], ["O", 0.1355, 0.5, 0.5394], ["O", 0.6896, 0.1612, 0.5405], ["B", 0.2939, 0.2494, 0.3836], ["O", 0.4047, 0.9027, 0.4412], ["O", 0.3115, 0.1161, 0.7731], ["B", 0.9042, 0.8682, 0.892], ["O", 0.835, 0.484, 0.4967], ["O", 0.8021, 0.618, 0.2754], ["B", 0.7559, 0.7945, 0.6123], ["O", 0.0628, 0.635, 0.0775], ["O", 0.9352, 0.2534, 0.5833], ["O", 0.0799, 0.4245, 0.1861], ["O", 0.5961, 0.8239, 0.4201], ["O", 0.8891, 0.7839, 0.8058], ["B", 0.8046, 0.1547, 0.9493], ["O", 0.7696, 0.1018, 0.2674], ["O", 0.8195, 0.2895, 0.1795], ["B", 0.1369, 0.982, 0.35], ["O", 0.815, 0.5461, 0.9431], ["O", 0.2421, 0.5871, 0.3314], ["O", 0.4576, 0.7815, 0.8403], ["O", 0.8583, 0.8615, 0.0035], ["La", 0.0996, 0.1133, 0.9154], ["O", 0.6857, 0.699, 0.6432], ["O", 0.3731, 0.6826, 0.5785], ["O", 0.0753, 0.1199, 0.663], ["La", 0.5049, 0.1613, 0.8805], ["La", 0.6796, 0.9241, 0.099], ["La", 0.7836, 0.2783, 0.7304], ["O", 0.9766, 0.9616, 0.8585], ["O", 0.2867, 0.2098, 0.0167], ["O", 0.8988, 0.2246, 0.9194], ["O", 0.522, 0.9572, 0.9472], ["La", 0.2923, 0.4848, 0.1771], ["O", 0.3986, 0.6032, 0.0328], ["B", 0.0498, 0.3208, 0.2415], ["La", 0.967, 0.4305, 0.991], ["O", 0.8032, 0.8287, 0.2436], ["O", 0.0789, 0.0259, 0.1036], ["O", 0.061, 0.2196, 0.1692], ["O", 0.5143, 0.0565, 0.607], ["La", 0.3066, 0.0718, 0.5569], ["B", 0.3472, 0.7084, 0.0213], ["O", 0.3022, 0.1358, 0.3426], ["La", 0.3524, 0.0411, 0.1589], ["La", 0.6714, 0.5898, 0.4443], ["B", 0.3834, 0.4349, 0.8011], ["O", 0.9217, 0.0517, 0.5313], ["O", 0.7215, 0.1248, 0.8688], ["La", 0.1119, 0.354, 0.6682], ["La", 0.512, 0.8401, 0.6347], ["O", 0.7167, 0.9069, 0.6289], ["B", 0.2921, 0.9971, 0.8022], ["O", 0.5218, 0.1801, 0.1084], ["O", 0.2048, 0.9195, 0.2696], ["La", 0.8073, 0.2887, 0.3995], ["La", 0.2318, 0.7651, 0.4348], ["O", 0.545, 0.4825, 0.5903], ["O", 0.5154, 0.9405, 0.2605], ["O", 0.0105, 0.3211, 0.353], ["La", 0.8657, 0.5942, 0.7324], ["B", 0.5912, 0.1505, 0.611], ["O", 0.5278, 0.3923, 0.1614], ["O", 0.2742, 0.271, 0.5048], ["B", 0.4601, 0.8535, 0.9356], ["O", 0.0481, 0.0581, 0.3082], ["O", 0.1257, 0.7449, 0.6218], ["B", 0.9792, 0.1405, 0.5884], ["B", 0.7951, 0.1746, 0.1723], ["La", 0.2606, 0.6867, 0.7506], ["B", 0.5033, 0.8881, 0.3701], ["B", 0.0607, 0.1013, 0.1941], ["B", 0.5581, 0.2929, 0.0891], ["O", 0.296, 0.9153, 0.7102], ["O", 0.2296, 0.7211, 0.9851], ["O", 0.7922, 0.1111, 0.0642], ["La", 0.3475, 0.4828, 0.4927], ["B", 0.7601, 0.7125, 0.2147], ["O", 0.6352, 0.3901, 0.3477], ["O", 0.1567, 0.3265, 0.8975], ["La", 0.0091, 0.5472, 0.3804], ["O", 0.494, 0.4886, 0.7996], ["O", 0.4836, 0.5273, 0.3142], ["O", 0.3015, 0.4597, 0.7204], ["O", 0.1461, 0.9623, 0.4681], ["B", 0.1268, 0.6462, 0.978], ["O", 0.6103, 0.3257, 0.9848], ["O", 0.4073, 0.8146, 0.0425], ["O", 0.6753, 0.7077, 0.1273], ["O", 0.6897, 0.4701, 0.7477], ["La", 0.0071, 0.8975, 0.6519], ["O", 0.5734, 0.2358, 0.6985], ["O", 0.0418, 0.744, 0.3413], ["La", 0.7674, 0.961, 0.4258], ["La", 0.0131, 0.8227, 0.1666], ["O", 0.0999, 0.5939, 0.8745], ["O", 0.8564, 0.7742, 0.547], ["O", 0.3157, 0.3439, 0.3151], ["O", 0.2595, 0.9708, 0.9139], ["O", 0.3687, 0.3562, 0.8948]]}, "structure_after_r2scan": {"lattice_angstrom": [[11.099, -0.158, 0.182], [-0.158, 11.93, -0.555], [0.182, -0.555, 10.937]], "sites_fractional": [["O", 0.9269, 0.4215, 0.7996], ["B", 0.2525, 0.2823, 0.9446], ["B", 0.5709, 0.5, 0.7506], ["La", 0.6266, 0.5478, 0.0419], ["B", 0.556, 0.4308, 0.2997], ["O", 0.1383, 0.5329, 0.6064], ["O", 0.6989, 0.1893, 0.5366], ["B", 0.2915, 0.2692, 0.4017], ["O", 0.4021, 0.9413, 0.3672], ["O", 0.3257, 0.0764, 0.7661], ["B", 0.927, 0.8505, 0.8616], ["O", 0.8534, 0.4755, 0.4904], ["O", 0.7391, 0.6396, 0.2692], ["B", 0.7755, 0.7772, 0.6026], ["O", 0.1149, 0.57, 0.0894], ["O", 0.9363, 0.2562, 0.6022], ["O", 0.1145, 0.3545, 0.1635], ["O", 0.5775, 0.8419, 0.4129], ["O", 0.9929, 0.7767, 0.7817], ["B", 0.7882, 0.1578, 0.9222], ["O", 0.7903, 0.115, 0.248], ["O", 0.8386, 0.2906, 0.1638], ["B", 0.1299, 0.9765, 0.3271], ["O", 0.8299, 0.5496, 0.0091], ["O", 0.2376, 0.5848, 0.3656], ["O", 0.4287, 0.817, 0.8345], ["O", 0.8618, 0.8029, 0.9539], ["La", 0.0761, 0.0962, 0.9072], ["O", 0.6861, 0.7144, 0.6569], ["O", 0.3827, 0.6961, 0.577], ["O", 0.0681, 0.1222, 0.6744], ["La", 0.4912, 0.1603, 0.885], ["La", 0.7242, 0.9285, 0.0759], ["La", 0.7637, 0.3048, 0.738], ["O", 0.9232, 0.9601, 0.8372], ["O", 0.278, 0.1862, 0.9925], ["O", 0.8912, 0.2184, 0.8997], ["O", 0.5054, 0.9726, 0.9728], ["La", 0.2885, 0.4787, 0.1935], ["O", 0.3949, 0.6281, 0.0838], ["B", 0.0741, 0.2681, 0.2286], ["La", 0.9624, 0.4039, 0.0208], ["O", 0.8086, 0.8325, 0.2398], ["O", 0.9785, 0.9865, 0.0848], ["O", 0.0618, 0.1611, 0.1549], ["O", 0.5461, 0.0494, 0.5608], ["La", 0.3253, 0.0883, 0.5396], ["B", 0.3434, 0.7162, 0.0441], ["O", 0.3099, 0.162, 0.3452], ["La", 0.3866, 0.0431, 0.1813], ["La", 0.6859, 0.5755, 0.4669], ["B", 0.3746, 0.4372, 0.8404], ["O", 0.917, 0.0644, 0.5287], ["O", 0.7059, 0.1331, 0.8352], ["La", 0.1066, 0.3658, 0.6928], ["La", 0.5223, 0.8412, 0.6358], ["O", 0.7635, 0.8905, 0.5994], ["B", 0.2756, 0.9705, 0.744], ["O", 0.5118, 0.2019, 0.1121], ["O", 0.1989, 0.9336, 0.2273], ["La", 0.8355, 0.2944, 0.3983], ["La", 0.2678, 0.7813, 0.4111], ["O", 0.5449, 0.4964, 0.6324], ["O", 0.5802, 0.9667, 0.2533], ["O", 0.0394, 0.2801, 0.3466], ["La", 0.8751, 0.608, 0.8149], ["B", 0.5937, 0.1559, 0.5953], ["O", 0.5292, 0.402, 0.174], ["O", 0.2643, 0.2816, 0.5276], ["B", 0.4438, 0.8712, 0.9466], ["O", 0.0186, 0.0187, 0.2976], ["O", 0.1271, 0.7568, 0.5654], ["B", 0.9749, 0.147, 0.6003], ["B", 0.7995, 0.1823, 0.1536], ["La", 0.2167, 0.7161, 0.7393], ["B", 0.5199, 0.9109, 0.3438], ["B", 0.0155, 0.0567, 0.1812], ["B", 0.5575, 0.3045, 0.0917], ["O", 0.3119, 0.9104, 0.6348], ["O", 0.2295, 0.7091, 0.9893], ["O", 0.7639, 0.1262, 0.04], ["La", 0.3502, 0.4975, 0.5256], ["B", 0.7331, 0.7352, 0.2135], ["O", 0.6453, 0.384, 0.3547], ["O", 0.1426, 0.3015, 0.8985], ["La", 0.0282, 0.5974, 0.4521], ["O", 0.4856, 0.4943, 0.8512], ["O", 0.4983, 0.5235, 0.3522], ["O", 0.303, 0.4514, 0.75], ["O", 0.1579, 0.9697, 0.4459], ["B", 0.1455, 0.6143, 0.9841], ["O", 0.6142, 0.3294, 0.9852], ["O", 0.3952, 0.8255, 0.0523], ["O", 0.6585, 0.7414, 0.1147], ["O", 0.6857, 0.502, 0.7945], ["La", 0.0034, 0.9079, 0.6171], ["O", 0.5421, 0.2263, 0.6876], ["O", 0.0669, 0.7465, 0.3211], ["La", 0.7473, 0.994, 0.421], ["La", 0.0169, 0.7947, 0.1525], ["O", 0.0935, 0.5887, 0.8758], ["O", 0.8717, 0.7237, 0.545], ["O", 0.3192, 0.3608, 0.3437], ["O", 0.1822, 0.9297, 0.8116], ["O", 0.3505, 0.3624, 0.9323]]}, "run_times": ["r²SCAN and HSE06 on the channel's crystal in our DFT code (8 atoms): 8 s on 16 vCPUs (Intel Xeon).", "melt, quench and vibrations of the glass with PET-MAD, 6 runs (105 atoms): 2,543 to 3,599 s each on 4 vCPUs (AMD EPYC).", "r²SCAN relaxation of the glass in our DFT code, 6 runs (105 atoms): 509 to 1,582 s each on 16 vCPUs (AMD EPYC, Intel Xeon).", "levels of the glass in our DFT code, once with HSE06 and twice with dielectric-dependent PBE0, 6 runs (105 atoms): 310 to 677 s each on 16 vCPUs (AMD EPYC, Intel Xeon).", "melt and quench of the insulator on the channel with PET-MAD, 10 runs (280 atoms): 1,068 to 3,169 s each on 16 vCPUs (AMD EPYC, Intel Xeon).", "r²SCAN relaxation of the stack in our DFT code, 10 runs (376 atoms): 265 to 676 s each on 16 vCPUs (Intel Xeon)."]}